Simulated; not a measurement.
{"formula": "MnBr2·2H2O", "space_group": "C2/m", "property": "lattice thermal conductivity", "of": {"temperature_K": 300}, "method": {"name": "the phonons' Boltzmann equation by relaxation times, with three-phonon and isotope scattering but none by spins, and wave-like tunnelling between branches, on forces from r²SCAN+U+rVV10", "program": "The DFT code and phono3py 4.13, with our own scripts for the force constants", "known_error": "In our tests near 300 K, some in PBEsol, crystals that were too anharmonic for this method or had imaginary modes came out at 0.3 to 4 times the measured value."}, "notes": ["The crystal is taken as perfectly ordered, and any mixing of its elements on one kind of site, as in a solid solution, would usually lower the conductivity, and greatly if their masses differ widely.", "Hydrogen's zero-point motion is large, and its effect on the force constants is left out.", "The remaining notes are on the crystal's structure and ground state.", "In our tests on oxides of divalent Mn or Ni, the gap in r²SCAN with a U was mostly too narrow, by up to 1.8 eV.", "r²SCAN+U+rVV10 can choose the wrong magnetic order, or give one to a crystal that really has none."], "caution": "Some of these results are doubtful; see the notes after them.", "values": {"conductivity_W_per_m_K": null}, "structure": {"cell": {"a": 7.644, "b": 8.841, "c": 3.861, "beta": 97.43}, "sites": [["Mn", "2a", 0, 0, 0], ["O", "4g", 0, 0.2399, 0], ["H", "8j", 0.0784, 0.3053, 0.1524], ["Br", "4i", 0.2505, 0, 0.5514]], "relaxed_in": "r²SCAN+U+rVV10 (U = 1.7 eV on Mn)", "starting_structure": "a calculated one from the Materials Project"}, "ground_state": {"method": "r²SCAN+U+rVV10", "program": "dft", "energy_above_hull_meV_per_atom": 0, "magnetic_order": "antiferromagnetic"}, "notes_on_the_results": {"notes": ["The conductivity isn't settled, since the fitted force constants give imaginary phonons, among them one of 10i cm⁻¹ at Γ, with 67% of its kinetic energy on Br and 32% on O, so the crystal may be unstable at 0 K in this method, though the error from the fit or the k-points can be as large in a soft mode.", "With the imaginary modes simply left out, phono3py gives 1.0 W/(m K) at 300 K, as a mean over directions, with principal values from 0.87 to 1.3. That is by relaxation times and tunnelling, and without four-phonon scattering. It may be far off, and counts as no value. In our test in DFT, five real crystals with modes of up to 110i cm⁻¹ came out at 0.3 to 1.9 times their measured conductivities.", "The forces are those of the antiferromagnetic state that was calculated, at 0 K. Its spins then have less symmetry than the crystal, so the fit averages the force constants over their domains, and misses the harmonic forces by 0.8%. Heat that the spins carry is left out, and so is their scattering of phonons. That scattering would lower the lattice's part, above all where the spins are disordered. In our test at 300 K, MnF₂, MnO and MnTe, and NiO and Fe₂O₃ with a U, came out at 0.7 to 1.4 times their measured conductivities, but Cr₂O₃ at 3.4 times.", "Its harmonic spectrum, by frozen waves, leaves it unsettled whether any mode is imaginary."]}, "run_times": {"this_property": ["Drawing of randomly displaced supercells: 2 s on 4 vCPUs (AMD EPYC).", "r²SCAN+U+rVV10 single point, 44 runs (spin-polarised): from 13 s (108 atoms, 2 k-points) to 80 s (180 atoms, 6 k-points) on 16 vCPUs (AMD EPYC), summing to 21 min.", "PBEsol+U single point (36 atoms, 24 k-points, spin-polarised): 9 s on 16 vCPUs (AMD EPYC).", "PBEsol+U relaxation, 2 runs (36 atoms, spin-polarised): 16 s (72 k-points, 2 steps) and 18 s (24 k-points, 9 steps) on 16 vCPUs (AMD EPYC).", "PBEsol+U single point with band energies, 3 runs (36 atoms, 72 k-points, spin-polarised): from 20 s (bands at 26 k-points) to 28 s (bands at 52 k-points) on 16 vCPUs (AMD EPYC), summing to 74 s.", "PBEsol+U DFPT permittivity and Born charges with their ground state (36 atoms, 18 k-points, 144-point k-mesh for the field's response in a reduced basis, spin-polarised): 4.8 min on 16 vCPUs (AMD EPYC).", "phono3py, harmonic phonons, after a fit of force constants to given forces (9 atoms, 1,274 q-points): 48 s on 16 vCPUs (Intel Xeon).", "phono3py, phonon Boltzmann transport by relaxation times with three-phonon scattering, after a fit of force constants to given forces (9 atoms, 1,274 q-points): 5.2 min on 16 vCPUs (AMD EPYC).", "Together these used 9.1 vCPU-hours."]}}